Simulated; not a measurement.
{"formula": "Li2LaIrH8", "space_group": "P-3", "property": "relaxed structure and formation energy", "method": {"name": "r²SCAN", "program": "dft", "known_error": "On compounds other than oxides and halides in our tests, it missed measured formation enthalpies by 0.06 eV per atom and volumes by 1.6% on average. Its competing phases and elements may have used any of our builds. Put on one zero, their energies agreed within 0.13 meV per atom in nine of ten, but about one magnetic run in fifty ended in another state."}, "notes": ["A learned potential took the relaxation's first steps, and DFT finished it. No distortion of lower symmetry was looked for, except any that an order of spins or orbitals brings, so the crystal may be unstable against one.", "The values with spin–orbit coupling rest on a further run, with no atom moved. All the others leave it out.", "The hull is built from a list of measured and predicted phases of these elements, in the same method. Most of those were relaxed by a learned potential and then loosely by DFT, which in a few left the potential's cell as it was.", "In our tests the cohesive energies of 22 transition metals missed by 0.4 eV per atom on average, and a compound carries its elements' errors in proportion.", "The formation energy leaves out zero-point energy, which matters with so much hydrogen.", "A label such as H1 counts that element's sites, in the structure's order.", "The formation energy is relative to bcc Li, double hcp La, fcc Ir and H₂ molecules.", "The gap in r²SCAN is typically 20 to 30% too narrow, by our tests."], "values": {"formation_energy_eV_per_atom": -0.576, "energy_above_hull_meV_per_atom": 7, "cohesive_energy_eV_per_atom": 3.32, "band_gap_eV": 2.52, "gap_is_direct": false, "least_direct_gap_eV": 3.08, "density_g_per_cm3": 5.21, "volume_Å3_per_atom": 9.39, "magnetic_order": "none", "formation_energy_with_spin_orbit_eV_per_atom": -0.576, "band_gap_with_spin_orbit_eV": 2.54, "least_direct_gap_with_spin_orbit_eV": 2.99, "dimensions_of_bonding": 3, "is_polar": false, "nearest_neighbours_Å": {"Ir–H": 1.66, "Li–H": 2.09, "La–H": 2.55}, "neighbours": {"Li": "10 H (1 at 2.09, 6 at 2.14 and 3 at 2.42 Å)", "La": "12 H (6 at 2.55 and 6 at 2.64 Å) [LaH₁₂ icosahedron]", "Ir": "6 H at 1.66 Å [IrH₆ octahedron]", "H1": "1 Li at 2.09 Å and 3 La at 2.64 Å", "H2": "1 Ir at 1.66 Å, 3 Li (2 at 2.14 and 1 at 2.42 Å) and 1 La at 2.55 Å"}, "shortest_distances_of_other_pairs_Å": {"Li–Ir": 2.71, "Li–Li": 2.98, "La–Ir": 3.16, "Li–La": 3.59}, "lowest_mixture_of_other_formulas": [{"formula": "Li3IrH6", "space_group": "Pnma", "share_of_atoms": 0.556, "formation_energy_eV_per_atom": -0.531, "structure_is_from": "the Materials Project"}, {"formula": "LaIrH6", "space_group": "R-3m", "share_of_atoms": 0.222, "formation_energy_eV_per_atom": -0.611, "structure_is_from": "Alexandria"}, {"formula": "LaH3", "space_group": "P6_3cm", "share_of_atoms": 0.222, "formation_energy_eV_per_atom": -0.683, "structure_is_by_analogy": true}], "energy_above_that_mixture_meV_per_atom": 7}, "structure": {"cell": {"a": 4.534, "c": 6.328}, "sites": [["Li", "2d", "1/3", "2/3", 0.3876], ["La", "1a", 0, 0, 0], ["Ir", "1b", 0, 0, 0.5], ["H", "2d", "1/3", "2/3", 0.0579], ["H", "6g", 0.1378, 0.3376, 0.6556]], "relaxed_in": "r²SCAN", "before_relaxation": {"source": "a calculated one from the Alexandria database", "space_group": "P-3", "cell": {"a": 4.509, "c": 6.299}, "sites": [["Li", "2d", "1/3", "2/3", 0.3821], ["La", "1a", 0, 0, 0], ["Ir", "1b", 0, 0, 0.5], ["H", "2d", "1/3", "2/3", 0.0564], ["H", "6g", 0.1605, 0.344, 0.6583]]}}, "notes_on_the_results": {"notes": ["Through its 10 H, Li shares faces with 3 Li, 3 La and 3 Ir, and corners with 6 Li and 3 La. Through its 12 H, La shares faces with 6 Li and 2 Ir, edges with 6 La, and corners with 6 Li. Through its 6 H, Ir shares faces with 6 Li and 2 La.", "Another structure of this formula, one from Alexandria in space group P-3m1, is level with the crystal, and has nearly the same volume.", "No moments survive from a start with parallel spins.", "The band gap is indirect, from Γ to M. The least direct gap lies at Γ."]}, "run_times": {"relaxation_and_ground_state": ["The learned potential PET-MAD, first guess at the structure, which DFT may not use (12 atoms): 14 s on 4 vCPUs (AMD EPYC).", "r²SCAN single point, 2 runs (12 atoms): 3 s (72 k-points) and 11 s (81 k-points, spin-polarised) on 4 vCPUs.", "r²SCAN relaxation (12 atoms, 81 k-points, 9 steps): 17 s on 4 vCPUs (Intel Xeon).", "r²SCAN relaxation (12 atoms, 384 k-points, 2 steps): 11 s on 16 vCPUs (Intel Xeon).", "r²SCAN single point with band energies, 2 runs (12 atoms, 81 k-points): 8 s (bands at 26 k-points) and 15 s (bands at 104 k-points) on 4 vCPUs (Intel Xeon).", "r²SCAN+SOC single point with band energies (12 atoms, 72 k-points, bands at 9 k-points): 4 s on 16 vCPUs (Intel Xeon).", "Together these used 8.5 vCPU-minutes."]}}